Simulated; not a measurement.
{"property": "adsorption energy", "adsorbate": "CH4", "adsorbate_name": "methane", "adsorbate_formula": "CH4", "surface": "α-cristobalite SiO₂(101) with 4.9 single silanols per nm²", "series": ["Adsorption of the hydrides of C, N, O and F on α-cristobalite SiO₂(101) with 4.9 single silanols per nm², changing the element", "Adsorption of the fluoromethanes on α-cristobalite SiO₂(101) with 4.9 single silanols per nm², changing the number of F", "Adsorption of CHx on α-cristobalite SiO₂(101) with 4.9 single silanols per nm², changing the number of H", "Adsorption of the straight alkanes on α-cristobalite SiO₂(101) with 4.9 single silanols per nm², changing the chain's length", "Adsorption of compounds of C on α-cristobalite SiO₂(101) with 4.9 single silanols per nm², changing the ligands", "Adsorption of the compounds MH4 on α-cristobalite SiO₂(101) with 4.9 single silanols per nm², changing the central atom M", "Adsorption of CH4 on hydroxylated crystalline oxides, changing the oxide", "Adsorption of CH4 on hydroxylated SiO₂, changing its form and face", "Adsorption of CH4 on the metals, nitrides and oxides that meet in selective deposition, changing the surface", "Adsorption of CH4 on α-cristobalite SiO₂(101), changing how the surface is ended"], "definition": "The energy of the slab with one adsorbate, less those of the relaxed clean slab and the free adsorbate, so that a negative one means binding. It has no zero-point, thermal or spin–orbit term.", "method": "Plane-wave PAW DFT, with a dipole correction and Gaussian smearing of 0.01 eV, extrapolated to none. r²SCAN+rVV10 relaxed the slabs at a cutoff of 570 eV with the Γ point. rev-vdW-DF2, RPBE-D3, HSE06-D3 and ωB97M-V are self-consistent single points on those structures, at 510 eV (570 for ωB97M-V). D3 is the dftd3 library's, with zero damping for RPBE and Becke–Johnson damping for HSE06. The free adsorbate is in a box, at Γ. The DFT code's cutoffs are the middle of a smooth edge, and its single points have its search for lower electronic states. The slab's runs have no spin, and that with the adsorbate was tested for a magnetic state.", "slab": "The slab was cut from the bulk crystal, with two sheets of tetrahedra. Its lowest layers are held at the bulk's places, and their cut bonds are capped with H. Its top was annealed with the learned potential PET-MAD-S 1.6, and r²SCAN+rVV10 then chose among several forms. Its cell has 64 O, 32 Si and 16 H, and one adsorbate on one side, which is 0.61 per nm².", "search": "The learned potential PET-MAD with D3 proposed poses from 80 starts and 48 further moves. DFT took a few steps in 10 trials, and went on to relax 4. The search was for the whole molecule, and didn't look for its reactions, whose products may lie much lower. Starts were put in contact, so a barrier may lie between the gas and a structure here.", "known_errors": "Against 14 measured energies of small molecules on hydroxylated silica, r²SCAN+rVV10 failed our check. It missed them by 0.51 eV on average (95% of their mean), mostly binding too strongly, and changes between like cases by 0.30 eV (326%). The other methods' errors in the energies were 83% in rev-vdW-DF2, 78% in RPBE-D3, 101% in HSE06-D3 and 93% in ωB97M-V. All but one of those cases set a powder against the best site of a small patch of glass, which has deep hollows and strained Si. They leave out additions across a Si–O bond, by a rule made after the first results. On quartz, the one crystal, r²SCAN+rVV10's error was 5%. In 76 adsorptions of molecules on silicon and, less often, its oxide and nitride, mostly weak ones, the mean differences from our values corrected to CCSD(T) were 8% (0.05 eV) for r²SCAN+rVV10, 10% for rev-vdW-DF2, 12% for ωB97M-V, 15% for RPBE-D3 and 17% for HSE06-D3. In 70 random cases, two searches that were at least as thorough as this one differed by over 0.05 eV in five (by up to 1.2 eV, or about 50%), and in a sixth only one of them found a minimum with the molecule whole. So a lower structure is missed in a few per cent or more. In 25 cases, 1.3 to 2 times the area moved the energy by 0.02 eV on average (1%), and 0.19 at most. In 27 cases on nine crystalline faces, a slab half as thick again moved it by 0.01 eV on average (1%) and 0.08 at most, but on rutile TiO₂(110) the thickness moved it by up to 0.3 eV (12%).", "adsorption_energy_eV": {"r²SCAN+rVV10": -0.17, "rev-vdW-DF2": -0.13, "RPBE-D3": -0.15, "HSE06-D3": -0.18, "ωB97M-V": -0.17}, "agreement": "The 5 functionals agree on the sign. They span 0.05 eV, or 29% of r²SCAN+rVV10's value.", "in_r²SCAN+rVV10": {"geometry": {"about": "A bond here is a distance within 0.4 Å of the sum of two covalent radii, or 0.3 Å with H.", "binding": "No atom of it is within bonding distance of the surface, and it has no ordinary hydrogen bond.", "pair_that_comes_nearest_to_a_bond_ang": {"adsorbate C to surface H": 2.61}, "height_of_its_lowest_C_over_the_outermost_O_ang": 1.35, "its_most_changed_bonds_free_and_adsorbed_ang": {"C–H": [[1.088, 1.09], [1.087, 1.089], [1.087, 1.088], [1.088, 1.088]]}, "largest_move_in_the_slab_but_for_H_ang": {"O": 0.14}, "shortest_distance_to_its_periodic_images_ang": 11.13}, "parts_of_the_energy_eV": {"straining_the_slab": 0.02, "straining_the_adsorbate": 0.0, "joining_the_two_in_those_shapes": -0.19}, "rVV10's_term_within_the_whole_eV": -0.09, "bader_charges_e": {"net_on_the_adsorbate's_atoms": 0.01}, "dipole_of_the_free_adsorbate_debye": 0.0, "shift_of_the_vacuum_level_on_adsorption_eV": -0.09, "vibrations": {"about": "Harmonic and unscaled. The slab is fixed. Modes against the surface are rough, and those under 100 cm⁻¹ aren't listed.", "free_per_cm": [3151, 3149, 3149, 3031, 1561, 1561, 1326, 1325, 1325], "adsorbed_per_cm": [3152, 3143, 3128, 3018, 1560, 1556, 1331, 1323, 1316, 137, 115], "change_of_zero_point_energy_on_adsorption_eV": 0.03}, "structure": {"about": "In Å, from the slab's nearest atom, with z along the outward normal.", "cell_ang": [[12.857, 0.0, 0.0], [-2.052, 12.692, 0.0], [0.0, 0.0, 25.0]], "adsorbate": ["C 2.43 0.38 0.87", "H 3.37 0.39 1.43", "H 2.03 -0.63 0.90", "H 2.63 0.68 -0.16", "H 1.73 1.09 1.33"], "nearest_atoms_of_the_slab": ["H 0.00 0.00 0.00", "O 3.03 -2.81 -0.50", "O 0.90 2.19 -1.81", "O 2.04 -1.18 -2.24", "O 3.44 2.31 -2.47", "O -0.69 0.51 -0.44", "H 0.71 -3.05 -0.44", "O 4.63 -1.05 -1.80", "Si 3.37 -2.05 -1.90", "Si -0.36 1.17 -1.88", "Si 1.98 2.93 -2.76", "H 3.38 -3.70 -0.38", "O -0.21 -3.08 -0.75", "Si 4.99 2.68 -2.25", "O 5.24 3.35 -0.79"]}}, "orbital_levels_from_the_vacuum_eV": {"about": "A thin slab's edges differ from a thick crystal's, and may be those of either face. An empty level within 1.2 eV of the vacuum is left out.", "r²SCAN+rVV10": {"clean_slab_over_the_whole_zone": {"highest_filled": -8.31, "lowest_empty": -1.59}, "free_adsorbate": {"highest_filled": -9.78}, "with_the_adsorbate_on_the_mesh": {"highest_filled": -8.17, "lowest_empty": -1.49, "shares_of_those_on_the_adsorbate": [0.0, 0.04]}}, "HSE06": {"clean_slab_over_the_whole_zone": {"highest_filled": -9.17, "lowest_empty": -1.4}, "free_adsorbate": {"highest_filled": -10.58}, "with_the_adsorbate_on_the_mesh": {"highest_filled": -9.08, "lowest_empty": -1.31, "shares_of_those_on_the_adsorbate": [0.0, 0.07]}}}, "runs_below": "They are those on the slab with its adsorbate, and any that ran out of memory. The references' had like inputs, and are left out with their warnings. The first steps were stopped after six on purpose, which the DFT code can call a failure.", "run_times": ["search for poses with the learned potential PET-MAD-S 1.6.0 and D3 (117 atoms): 1,799 s on 16 vCPUs (AMD EPYC).", "r²SCAN+rVV10 first steps from several poses in the DFT code, 3 runs (117 atoms): 148 to 352 s each on 8 vCPUs (AMD EPYC).", "r²SCAN+rVV10 relaxation, 4 runs (117 atoms): 31 to 200 s each on 8 vCPUs (AMD EPYC).", "r²SCAN+rVV10 forces at displaced structures, for vibrations, in the DFT code (117 atoms): 1,228 s on 8 vCPUs (Intel Xeon).", "r²SCAN+rVV10 single point, 2 runs (117 atoms): 91 to 163 s each on 8 vCPUs (AMD EPYC).", "rev-vdW-DF2 and RPBE single points (117 atoms): 43 s on 8 vCPUs (AMD EPYC).", "HSE06 single point (117 atoms): 14 s on one H200.", "ωB97M-V single point (117 atoms): 19 s on one H200."]}